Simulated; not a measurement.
{"formula": "Bi2GeSe4", "space_group": "R-3m", "property": "infrared spectrum", "method": {"name": "r²SCAN+rVV10, from the harmonic vibrations at Γ and the Born charges, with the response to a field in r²SCAN", "program": "dft", "known_error": "In our tests of r²SCAN on 200 measured infrared and Raman lines of 41 crystals, half of the frequencies were within 1.6% and nine in ten within 7%, soft ones worst, but no intensity was compared with a measurement."}, "notes": ["By symmetry, the optical modes are 3A1g + 3Eg, seen in Raman spectra alone; and 3A2u + 3Eu, seen in infrared spectra alone.", "The lines are at their harmonic, transverse frequencies. Stability away from Γ wasn't calculated. Intensities are areas, averaged over directions and for a mole of the formula as it's written. A relative one has the largest as 100, and is null where symmetry forbids the line. Brackets give the direction of the field that is absorbed. Only the main shares of the kinetic energy are given. A line with no motion named may still stretch bonds.", "The remaining notes are on the crystal's structure and ground state.", "The ground state's two gaps alone don't show whether spin–orbit coupling has inverted the bands.", "Without spin–orbit coupling, the gap in r²SCAN+rVV10 of a compound of Pb, Bi or Po can be far wider than the real one, as it is in PbTe and Bi₂Te₃.", "With spin–orbit coupling a gap in r²SCAN+rVV10 is usually too narrow, unless the bands are inverted, so it needn't be nearer the real one than the gap without."], "caution": "Some of these results are doubtful; see the notes after them.", "structure": {"cell": {"a": 4.092, "c": 39.115}, "sites": [["Bi", "6c", 0, 0, 0.4237], ["Ge", "3a", 0, 0, 0], ["Se", "6c", 0, 0, 0.1307], ["Se", "6c", 0, 0, 0.2935]], "relaxed_in": "r²SCAN+rVV10", "starting_structure": "a calculated one from the Alexandria database"}, "values": {"infrared_active_lines": 6, "strongest_line_cm-1": 8, "its_intensity_km_per_mol": 3913, "total_intensity_km_per_mol": 4868, "highest_polar_longitudinal_frequency_cm-1": 186, "lines": [{"frequency_cm-1": 8, "symmetry": "Eu (⊥ c)", "relative_intensity": 100, "raman_active": false, "kinetic_energy": "Ge 53%, Se 41%"}, {"frequency_cm-1": 32, "symmetry": "Eg", "relative_intensity": null, "raman_active": true, "kinetic_energy": "Bi 82%, Se 18%"}, {"frequency_cm-1": 55, "symmetry": "A1g", "relative_intensity": null, "raman_active": true, "kinetic_energy": "Bi 67%, Se 33%"}, {"frequency_cm-1": 64, "symmetry": "Eu (⊥ c)", "relative_intensity": 8, "raman_active": false, "kinetic_energy": "Ge 34%, Se 34%, Bi 32%"}, {"frequency_cm-1": 107, "symmetry": "A2u (∥ c)", "relative_intensity": 2, "raman_active": false, "kinetic_energy": "Se 61%, Ge 21%, Bi 18%", "motion": "stretches Bi–Se"}, {"frequency_cm-1": 117, "symmetry": "Eg", "relative_intensity": null, "raman_active": true, "kinetic_energy": "Se 87%", "motion": "stretches Bi–Se"}, {"frequency_cm-1": 135, "symmetry": "Eu (⊥ c)", "relative_intensity": 4, "raman_active": false, "kinetic_energy": "Se 86%", "motion": "stretches Bi–Se"}, {"frequency_cm-1": 140, "symmetry": "Eg", "relative_intensity": null, "raman_active": true, "kinetic_energy": "Se 94%"}, {"frequency_cm-1": 156, "symmetry": "A2u (∥ c)", "relative_intensity": 10, "raman_active": false, "kinetic_energy": "Ge 49%, Se 43%"}, {"frequency_cm-1": 157, "symmetry": "A1g", "relative_intensity": null, "raman_active": true, "kinetic_energy": "Se 100%", "motion": "stretches Bi–Se"}, {"frequency_cm-1": 186, "symmetry": "A2u (∥ c)", "relative_intensity": 0, "raman_active": false, "kinetic_energy": "Se 57%, Bi 22%, Ge 21%"}, {"frequency_cm-1": 188, "symmetry": "A1g", "relative_intensity": null, "raman_active": true, "kinetic_energy": "Se 68%, Bi 32%", "motion": "stretches Bi–Se"}]}, "ground_state": {"method": "r²SCAN+rVV10", "program": "dft", "energy_above_hull_meV_per_atom": 27, "magnetic_order": "none"}, "notes_on_the_results": {"notes": ["The Born charges, as means over directions and each element's atoms, are 5.53 for Bi, 5.13 for Ge and −4.05 for Se.", "The polar mode at 8 cm⁻¹ is so soft that a small error in the forces would move it far.", "The lowest vibration at Γ, at 8 cm⁻¹, is too near zero to tell whether the crystal would distort.", "Spin–orbit coupling more than halves the gap in r²SCAN+rVV10, so these values, which leave it out, may be far off."]}, "run_times": {"this_property": ["r²SCAN+rVV10 finite-difference Γ-point phonons with their ground state, 2 runs (7 atoms): 47 s (256 k-points) and 2.1 min (968 k-points) on 16 vCPUs (AMD EPYC).", "r²SCAN DFPT permittivity and Born charges with their ground state (7 atoms, 256 k-points, 800-point k-mesh for the density and further k-points of its own for the field's response): 92 s on 16 vCPUs (AMD EPYC).", "Together these used 70 vCPU-minutes."]}}